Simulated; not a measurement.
{"formula": "YNiCu2", "space_group": "Cmcm", "property": "relaxed structure and formation energy", "method": {"name": "r²SCAN", "program": "dft", "known_error": "On alloys and other crystals with few anions or none in our tests, it missed measured formation enthalpies by 0.05 eV per atom and volumes by 1.5% on average. Its competing phases and elements may have used any of our builds. Put on one zero, their energies agreed within 0.13 meV per atom in nine of ten, but about one magnetic run in fifty ended in another state."}, "notes": ["A learned potential took the relaxation's first steps, and DFT finished it. No distortion of lower symmetry was looked for, except any that an order of spins or orbitals brings, so the crystal may be unstable against one.", "The hull is built from a list of measured and predicted phases of these elements, in the same method. Most of those were relaxed by a learned potential and then loosely by DFT, which in a few left the potential's cell as it was.", "In our tests the cohesive energies of 22 transition metals missed by 0.4 eV per atom on average, and a compound carries its elements' errors in proportion.", "The states at the Fermi level are averaged over about 0.1 eV.", "The formation energy is relative to hcp Y (ferromagnetic in r²SCAN, unlike the real metal; the moments lower that metal by about 40 meV per Y atom), ferromagnetic fcc Ni and fcc Cu.", "Our list of phases has no other structure of this formula, so none was compared."], "values": {"formation_energy_eV_per_atom": -0.227, "energy_above_hull_meV_per_atom": 42, "cohesive_energy_eV_per_atom": 4.37, "band_gap_eV": 0.0, "states_at_fermi_level_per_eV_per_atom": 0.46, "unenhanced_sommerfeld_coefficient_mJ_per_K2_per_mol_of_atoms": 1.08, "density_g_per_cm3": 7.37, "volume_Å3_per_atom": 15.46, "magnetic_order": "none", "dimensions_of_bonding": 3, "is_polar": false, "nearest_neighbours_Å": {"Ni–Cu": 2.46, "Y–Ni": 2.65}, "neighbours": {"Y": "3 Ni (1 at 2.65 and 2 at 2.80 Å), 10 Cu (2 at 2.93, 4 at 2.95 and 4 at 3.09 Å) and 2 Y at 3.62 Å [2 more Ni at 3.60 Å]", "Ni": "6 Cu (4 at 2.46 and 2 at 2.47 Å) and 3 Y (1 at 2.65 and 2 at 2.80 Å)", "Cu": "3 Ni (2 at 2.46 and 1 at 2.47 Å), 4 Cu (1 at 2.55, 1 at 2.74 and 2 at 2.94 Å) and 5 Y (1 at 2.93, 2 at 2.95 and 2 at 3.09 Å)"}, "shortest_distances_of_other_pairs_Å": {"Ni–Ni": 3.96}, "lowest_mixture_of_other_formulas": [{"formula": "Y3Ni7Cu2", "space_group": "R-3m", "share_of_atoms": 0.429, "formation_energy_eV_per_atom": -0.337, "structure_is_from": "Alexandria"}, {"formula": "YCu2", "space_group": "Imma", "share_of_atoms": 0.286, "formation_energy_eV_per_atom": -0.244, "structure_is_from": "the Materials Project"}, {"formula": "YCu5", "space_group": "P6/mmm", "share_of_atoms": 0.286, "formation_energy_eV_per_atom": -0.194, "structure_is_from": "the Materials Project"}], "energy_above_that_mixture_meV_per_atom": 42}, "structure": {"cell": {"a": 3.99, "b": 9.236, "c": 6.714}, "sites": [["Y", "4c", 0, 0.073, 0.25], ["Ni", "4c", 0, 0.7858, 0.25], ["Cu", "8f", 0, 0.3584, 0.0605]], "relaxed_in": "r²SCAN", "before_relaxation": {"source": "a calculated one from the Alexandria database", "space_group": "Cmcm", "cell": {"a": 4.048, "b": 9.322, "c": 6.748}, "sites": [["Y", "4c", 0, 0.0759, 0.25], ["Ni", "4c", 0, 0.787, 0.25], ["Cu", "8f", 0, 0.3626, 0.0602]]}}, "notes_on_the_results": {"notes": ["The relaxed crystal is itself among the listed phases, one from Alexandria.", "No lower state came from starting with parallel or opposed spins."]}, "run_times": {"relaxation_and_ground_state": ["The learned potential PET-OMat, first guess at the structure, which DFT may not use (8 atoms): 8 s on 4 vCPUs (Intel Xeon).", "r²SCAN single point, 8 runs (8 atoms): from 11 s (288 k-points, light settings) to 27 s (300 k-points, spin-polarised, light settings) on 4 vCPUs (AMD EPYC), summing to 2.3 min.", "r²SCAN single point, 4 runs (16 atoms, spin-polarised, light settings): from 15 s (150 k-points) to 20 s (144 k-points) on 16 vCPUs (AMD EPYC), summing to 69 s.", "r²SCAN relaxation (8 atoms, 288 k-points, 5 steps): 11 s on 16 vCPUs (AMD EPYC).", "r²SCAN single point with band energies (8 atoms, 400 k-points, bands at 295 k-points): 11 s on 16 vCPUs (AMD EPYC).", "Together these used 34 vCPU-minutes."]}}